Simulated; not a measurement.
{"formula": "La3InSe2", "space_group": "Immm", "property": "relaxed structure and formation energy", "method": {"name": "r²SCAN+rVV10", "program": "dft"}, "notes": ["A learned potential took the relaxation's first steps, and DFT finished it. No distortion of lower symmetry was looked for, except any that an order of spins or orbitals brings, so the crystal may be unstable against one.", "The hull is built from a list of measured and predicted phases of these elements, in the same method. Most of those were relaxed by a learned potential and then loosely by DFT, which in a few left the potential's cell as it was.", "The states at the Fermi level are averaged over about 0.1 eV.", "A label such as La1 counts that element's sites, in the structure's order.", "The formation energy is relative to double hcp La, fcc In and trigonal Se.", "Our list of phases has no other structure of this formula, so none was compared."], "structure": {"cell": {"a": 4.304, "b": 6.254, "c": 13.584}, "sites": [["La", "2a", 0, 0, 0], ["La", "4i", 0, 0, 0.3231], ["In", "2d", 0.5, 0, 0.5], ["Se", "4j", 0.5, 0, 0.1644]], "relaxed_in": "r²SCAN+rVV10", "before_relaxation": {"source": "a guess, made by putting other elements into a known structure and scaling its cell", "space_group": "Immm", "cell": {"a": 4.337, "b": 6.245, "c": 13.549}, "sites": [["La", "2a", 0, 0, 0], ["La", "4i", 0, 0, 0.3306], ["In", "2d", 0.5, 0, 0.5], ["Se", "4j", 0.5, 0, 0.1665]]}}, "values": {"formation_energy_eV_per_atom": -1.686, "energy_above_hull_meV_per_atom": 51, "cohesive_energy_eV_per_atom": 5.14, "band_gap_eV": 0.0, "states_at_fermi_level_per_eV_per_atom": 0.29, "unenhanced_sommerfeld_coefficient_mJ_per_K2_per_mol_of_atoms": 0.7, "density_g_per_cm3": 6.26, "volume_Å3_per_atom": 30.47, "magnetic_order": "none", "dimensions_of_bonding": 3, "is_polar": false, "nearest_neighbours_Å": {"La–Se": 3.05, "La–In": 3.13}, "neighbours": {"La1": "4 Se at 3.10 Å and 2 In at 3.13 Å", "La2": "4 Se (2 at 3.05 and 2 at 3.13 Å) and 2 In at 3.23 Å [LaSe₄, with angles of 90, 92 and 174°]", "In": "6 La (2 at 3.13 and 4 at 3.23 Å) [octahedron, angles 84 to 96°]", "Se": "6 La (2 at 3.05, 2 at 3.10 and 2 at 3.13 Å) [SeLa₆ octahedron]"}, "lowest_mixture_of_other_formulas": [{"formula": "LaSe", "space_group": "Fm-3m", "share_of_atoms": 0.667, "formation_energy_eV_per_atom": -2.274, "structure_is_from": "the Materials Project"}, {"formula": "LaIn", "space_group": "I4/mmm", "share_of_atoms": 0.333, "formation_energy_eV_per_atom": -0.664, "structure_is_from": "our own calculations"}], "energy_above_that_mixture_meV_per_atom": 51}, "notes_on_the_results": {"notes": ["Through its 4 Se, La1 shares edges with 4 La, and corners with 12 La (La–Se–La 92 to 179°). Through its 4 Se, La2 shares edges with 5 La, and corners with 10 La (La–Se–La 90 to 179°). That count leaves out In.", "No lower state came from starting with parallel spins.", "Its electrons could fill whole bands, but these overlap the next by at least 0.92 eV."], "on_the_method": {"known_error": "On compounds with a large volume per atom in our tests, it missed measured formation enthalpies by 0.06 eV per atom and volumes by 1.7% on average. Its competing phases and elements may have used any of our builds. Put on one zero, their energies agreed within 0.13 meV per atom in nine of ten, but about one magnetic run in fifty ended in another state."}}, "run_times": {"relaxation_and_ground_state": ["The learned potential PET-MAD, first guess at the structure, which DFT may not use (6 atoms): 9 s on 4 vCPUs (AMD EPYC).", "r²SCAN+rVV10 single point, 5 runs (6 atoms): from 8 s (200 k-points, light settings) to 15 s (480 k-points) on 4 vCPUs (AMD EPYC), summing to 58 s.", "r²SCAN+rVV10 relaxation (6 atoms, 240 k-points, 5 steps): 8 s on 16 vCPUs (AMD EPYC).", "r²SCAN+rVV10 single point with band energies (6 atoms, 243 k-points, bands at 220 k-points): 8 s on 16 vCPUs (AMD EPYC).", "Together these used 8.7 vCPU-minutes."]}}